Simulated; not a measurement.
{"formula": "RbCuZnSe2", "space_group": "Cmme", "property": "effective masses", "method": {"name": "r²SCAN+rVV10 without spin–orbit coupling or phonons, as the bare bands' conductivity masses, averaged over each edge's carriers at 300 K", "program": "The DFT code and BoltzTraP2 26.3.1", "known_error": "In our tests against HSE06 with spin–orbit coupling, r²SCAN's mean masses were 8% off for the electrons of 12 semiconductors and 13% off for the holes of nine, which were mostly too light."}, "notes": ["A carrier's mass is the harmonic mean over directions.", "The distance to the next band is the least at one k-point, among the states within 0.1 eV of the edge.", "Coordinates of k are in the reciprocal axes of the conventional cell.", "The remaining notes are on the crystal's structure and ground state.", "r²SCAN+rVV10 puts Cu's and Ag's filled d levels too high, so such a compound's gap is typically 0.6 to 1.1 eV too narrow, and can close."], "caution": "Some of these results are doubtful; see the notes after them.", "values": {"electron_mass_mₑ": 0.3, "electron_masses_by_direction_mₑ": {"along b": 0.25, "along a": 0.32, "along c": 0.34}, "electron_density_of_states_mass_mₑ": 0.3, "effective_density_of_conduction_states_at_300_K_per_cm3": 4.2e+18, "conduction_bottom_at": "Γ", "distance_to_the_next_conduction_band_eV": 0.21, "hole_mass_mₑ": 1.5, "hole_masses_by_direction_mₑ": {"along a": 0.8, "along b": 1.7, "along c": 4.8}, "hole_density_of_states_mass_mₑ": 2.8, "effective_density_of_valence_states_at_300_K_per_cm3": 1.2e+20, "valence_top_at": "zone-boundary point k = (0, 0, 0.5)", "distance_to_the_next_valence_band_eV": 0.24}, "structure": {"cell": {"a": 6.013, "b": 13.761, "c": 6.072}, "sites": [["Rb", "4g", 0, 0.25, 0.2365], ["Cu", "4c", 0, 0, 0], ["Zn", "4b", 0.25, 0, 0.5], ["Se", "8m", 0, 0.1075, 0.7188]], "relaxed_in": "r²SCAN+rVV10", "starting_structure": "a calculated one from the Alexandria database"}, "ground_state": {"method": "r²SCAN+rVV10", "program": "dft", "energy_above_hull_meV_per_atom": 49, "magnetic_order": "none"}, "notes_on_the_results": {"notes": ["The valence band comes within 0.02 eV of its top at Γ too.", "HSE06 puts a band edge in another valley, so the masses may differ from these."]}, "run_times": {"this_property": ["r²SCAN+rVV10 single point with band energies (10 atoms, 36 k-points, bands at 42 k-points): 14 s on 4 vCPUs (Intel Xeon).", "r²SCAN+rVV10 single point with band energies, 5 runs (10 atoms, 36 k-points): from 6 s (bands at 161 k-points) to 16 s (bands at 320 k-points) on 16 vCPUs, summing to 57 s.", "BoltzTraP2, band interpolation and Boltzmann transport (10 atoms, 6 bands, 637 irreducible k-points): 14 s on 4 vCPUs (AMD EPYC).", "Together these used 17 vCPU-minutes."]}}